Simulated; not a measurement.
{"formula": "Al4Sb3As", "space_group": "P-43m", "property": "point defect", "of": {"defect": "Sb on Al's site"}, "method": {"name": "HSE06 supercell at one k-point, with the atoms relaxed from where r²SCAN+rVV10 left them after a search in PBEsol, and corrected for its size, with r²SCAN+rVV10's changes of energy in a larger supercell of 96 atoms", "program": "VASP 6.6.1, with our DFT code for the band gap and the permittivities, and pydefect 0.10.1 for the correction", "known_error": "This sort of defect wasn't checked systematically, but donors' levels deeper than 0.1 eV were 0.3 eV from measured ones on average, and anion vacancies' 0.5 eV; those tests had no larger supercell and no relaxation in the hybrid."}, "notes": ["Charges from +2 to 0 were calculated, in a supercell of 48 atoms whose images lie 10.5 Å apart. There, at one mean-value k-point, away from Γ, VASP relaxed nine defect structures with PBEsol, and then, with r²SCAN+rVV10, the best at each charge that the defect held. A relaxation stops, often at its first step in the second functional, once it is predicted to gain under 4 meV more in the first or 8 meV in the second, and that gain is counted. One that runs out of steps may have up to 50 meV left. The size correction (after Kumagai and Oba) uses a static permittivity of 11.3.", "Only the nearest neighbours are listed, so longer bonds may be left out.", "The remaining notes are on the crystal's structure and ground state.", "Without spin–orbit coupling, a narrow gap in r²SCAN+rVV10 of a compound of Sb, Te, Hg or Tl can be too wide as well as too narrow.", "With spin–orbit coupling a gap in r²SCAN+rVV10 is usually too narrow, so it needn't be nearer the real one than the gap without."], "caution": "Some of these results are doubtful; see the notes after them.", "values": {"host_band_gap_eV": 1.44, "stable_charges": [2, 1, 0], "further_charges_may_be_stable": true, "transition_levels": [{"charges": "+2/+1", "above_valence_band_eV": 0.55, "below_conduction_band_eV": 0.89}, {"charges": "+1/0", "above_valence_band_eV": 0.94, "below_conduction_band_eV": 0.5}], "capture_of_a_carrier": {"charge_before": 2, "captures": "electron", "zero_phonon_line_eV": 0.89, "relaxation_energy_eV": 0.18, "mean_phonon_energy_meV": 24, "huang_rhys_factor": 7.7, "classical_barrier_to_nonradiative_capture_eV": 0.68, "emission_peak_if_radiative_eV": 0.71, "emission_width_at_300_K_eV": 0.24}}, "structure": {"cell": {"a": 6.035}, "sites": [["Al", "4e", 0.2402, 0.2402, 0.2402], ["Sb", "3c", 0, 0.5, 0.5], ["As", "1a", 0, 0, 0]], "relaxed_in": "r²SCAN+rVV10", "starting_structure": "an ordered model of a disordered alloy, made by putting other elements into a structure from the Materials Project or the Crystallography Open Database and relaxing it with the learned potential PET-OMat"}, "ground_state": {"method": "r²SCAN+rVV10", "program": "our DFT code", "energy_above_hull_meV_per_atom": 25, "magnetic_order": "none"}, "notes_on_the_results": {"notes": ["VASP then relaxed the perfect cell and three of the defect's structures in HSE06, on the same lattice but without dispersion forces. The perfect cell's atoms moved by up to 0.01 Å, which gained 0.01 eV, and the defect's structures were given the same moves beforehand. The valence-band top is the perfect cell's highest level, moved by r²SCAN's step from its k-point to the true top. The gap of 1.44 eV is HSE06's by our DFT code on r²SCAN's structure, plus the 0.02 eV by which relaxing widened it at the cell's k-point. These values leave out spin–orbit coupling, which narrows the ground state's gap by 0.18 eV.", "With r²SCAN+rVV10, VASP also relaxed the states that are stable or nearly so in a larger supercell, of 96 atoms whose images lie 14.8 Å apart, and corrected them likewise. That changed their energies by −0.02 eV at +2, −0.01 eV at +1 and +0.03 eV at 0. HSE06 wasn't run in that cell, and its energies at those charges are given the same changes.", "As the Fermi level rises through the gap, the defect's charge goes from +2 to +1, then 0. (+2/+1) lies 0.55 eV above the valence-band top and 0.89 eV below the conduction-band bottom. (+1/0) lies 0.94 eV above the valence-band top and 0.50 eV below the conduction-band bottom. No negative state was found to be stable in the gap.", "Counting from the valence-band top, the study from r²SCAN+rVV10's energies, in HSE06's gap of 1.42 eV on r²SCAN's structure, has (+2/+1) at 0.43 eV; (+1/0) at 0.86 eV.", "At a charge of +2, it has 1 As at 2.66 Å and 3 Sb at 2.79 Å, where Al had 1 As at 2.52 Å and 3 Sb at 2.65 Å. At a charge of +1, with one unpaired electron and 49% of the atoms' spin on one As and one Sb, it has 3 Sb at 2.81 Å and 1 As at 2.82 Å, where Al had 1 As at 2.52 Å and 3 Sb at 2.65 Å. At a charge of 0, it has 3 Sb at 2.84 Å and 1 As at 2.94 Å, where Al had 1 As at 2.52 Å and 3 Sb at 2.65 Å.", "The defect's own relaxation in HSE06 gained 0.01 eV at +2, 0.01 eV at +1 and 0.01 eV at 0.", "At a charge of +2 the defect can capture an electron from the conduction-band bottom, which frees 0.89 eV. The atoms then move, by 2.6 amu^½ Å in mass-weighted distance, and give 0.18 eV to phonons, so the emission peaks at 0.71 eV. By the forces that set off that motion, the phonons' mean energy is 24 meV, and so the Huang–Rhys factor is 7.7. That makes the band 0.16 eV wide at half its height in the cold, and 0.24 eV at 300 K. The two states' parabolas cross 0.68 eV up, which is the classical barrier to capture without light. Any error in HSE06's gap passes into these energies. Stiff modes rule the phonons' mean energy, so the Huang–Rhys factor is a lower bound. In our one test, HSE06 put the emission of C in GaN 0.6 eV too low.", "No run was made at a negative charge, since the search stops where PBEsol shows no level of the defect's own for more electrons, so such a state isn't ruled out."]}, "run_times": {"this_property": ["Our DFT code, r²SCAN single point, 2 runs (8 atoms): 6 s (54 k-points) and 7 s (256 k-points) on 4 vCPUs (AMD EPYC).", "Our DFT code, r²SCAN single point with band energies, 3 runs (8 atoms): from 5 s (54 k-points, bands at 4 k-points) to 6 s (5×5×5 k-mesh, bands at 4 k-points) on 4 vCPUs (AMD EPYC), summing to 17 s.", "Our DFT code, HSE06 single point with band energies (8 atoms, 5×5×5 k-mesh, bands at 1 k-point): 32 s on 16 vCPUs (AMD EPYC).", "Our DFT code, r²SCAN DFPT Γ-point phonons, permittivity and Born charges with their ground state (8 atoms, 5×5×5 k-mesh, 5×5×5 k-mesh for the density and further k-points of its own for the field's response): 25 s on 16 vCPUs (AMD EPYC).", "pydefect, finite-size charge corrections, 12 runs: 2 s each on 4 vCPUs, summing to 24 s.", "Its runs, timed or not, include those on the perfect crystal, and the semilocal search for the defect's structures."]}}